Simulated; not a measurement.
{"formula": "C10H16N4O7Zn", "space_group": "P-1", "property": "Bader charges", "method": {"name": "r²SCAN+rVV10, with Bader's analysis of the density", "program": "our DFT code", "known_error": "In our tests on over 100 crystals, our DFT code's and VASP's mean charges of an element differed by 0.01 e in the median, and by about 0.3 e at most, in perchlorates, where our DFT code's match a calculation with all the electrons."}, "notes": ["Sites are numbered by element in the order of the structure's list, and are given only where an element's atoms differ by 0.05 e or more.", "A Bader charge is not an oxidation state: in a salt it's usually smaller, and in an alloy it also counts how the atoms share the space.", "Our own script averages the atoms' charges, and gives any maximum of the density on a bond between two like atoms of a non-metal or metalloid to those atoms.", "The remaining notes are on the crystal's structure and ground state.", "The gap in r²SCAN+rVV10 is typically 20 to 30% too narrow, by our tests."], "values": {"mean_charges_e": {"N": -1.26, "H": 0.38, "Zn": 1.28, "C": 0.66, "O": -1.28}, "charges_of_unlike_sites_e": {"N1": -1.24, "N2": -1.34, "N3": -1.21, "N4": -1.23, "H1": 0.45, "H2": 0.1, "H3": 0.46, "H4": 0.46, "H5": 0.49, "H6": 0.52, "H7": 0.49, "H8": 0.45, "H9": 0.53, "H10": 0.47, "H11": 0.09, "H12": 0.5, "H13": 0.49, "H14": 0.08, "H15": 0.46, "H16": 0.09, "C1": 1.69, "C2": -0.03, "C3": -0.01, "C4": 1.74, "C5": -0.01, "C6": -0.02, "C7": 1.55, "C8": -0.02, "C9": -0.01, "C10": 1.68}, "mean_basin_volumes_Å3": {"N": 15.8, "H": 3.6, "Zn": 11.1, "C": 8.7, "O": 16.9}}, "structure": {"cell": {"a": 8.165, "b": 9.607, "c": 10.623, "alpha": 67.41, "beta": 68.49, "gamma": 69.69}, "sites": [["N", "2i", 0.0161, 0.3023, 0.3939], ["N", "2i", 0.2028, 0.4412, 0.9222], ["N", "2i", 0.2777, 0.917, 0.5219], ["N", "2i", 0.2964, 0.4892, 0.3979], ["H", "2i", 0.0032, 0.2734, 0.4994], ["H", "2i", 0.0172, 0.1812, 0.0661], ["H", "2i", 0.0623, 0.2024, 0.3651], ["H", "2i", 0.1093, 0.649, 0.6242], ["H", "2i", 0.0972, 0.4296, 0.9008], ["H", "2i", 0.147, 0.945, 0.5847], ["H", "2i", 0.2309, 0.3812, 1.0168], ["H", "2i", 0.2269, 0.447, 0.5005], ["H", "2i", 0.2779, 0.8659, 0.4505], ["H", "2i", 0.2843, 0.6056, 0.3738], ["H", "2i", 0.3192, 0.065, 0.6806], ["H", "2i", 0.327, 1.0149, 0.4633], ["H", "2i", 0.3606, 0.8433, 0.5851], ["H", "2i", 0.4255, 0.5228, 0.8651], ["H", "2i", 0.4307, 0.4351, 0.3879], ["H", "2i", 0.4426, 0.7677, 0.0725], ["Zn", "2i", 0.1887, 0.4401, 0.285], ["C", "2i", 0.0486, 0.2802, 0.7804], ["C", "2i", 0.1245, 0.1048, 0.0095], ["C", "2i", 0.1566, 0.138, 0.864], ["C", "2i", 0.1943, 0.9403, 0.2413], ["C", "2i", 0.2283, 0.9721, 0.0845], ["C", "2i", 0.2933, 0.0372, 0.7939], ["C", "2i", 0.3168, 0.5247, 0.826], ["C", "2i", 0.3631, 0.8707, 0.0134], ["C", "2i", 0.396, 0.9025, 0.8677], ["C", "2i", 0.4622, 0.2039, 0.2119], ["O", "2i", 0.0677, 0.6239, 0.1526], ["O", "2i", 0.0745, 0.0399, 0.2979], ["O", "2i", 0.0763, 0.3028, 0.6515], ["O", "2i", 0.2892, 0.8184, 0.3065], ["O", "2i", 0.3087, 0.5995, 0.7029], ["O", "2i", 0.3728, 0.3305, 0.143], ["O", "2i", 0.4355, 0.1689, 0.3432]], "relaxed_in": "r²SCAN+rVV10", "starting_structure": "a measured one from the Crystallography Open Database"}, "ground_state": {"method": "r²SCAN+rVV10", "program": "our DFT code", "energy_above_hull_meV_per_atom": 89, "magnetic_order": "none"}, "notes_on_the_results": {"notes": ["The basins leave out 3% of the cell, where the density is under 0.001 electrons per bohr³."]}, "run_times": {"this_property": ["Our DFT code, r²SCAN+rVV10 single point with Bader charges (76 atoms, 60 k-points): 48 s on 16 vCPUs (AMD EPYC)."]}}